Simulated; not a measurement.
{"formula": "C4H20N18O2", "space_group": "P-1", "property": "spin–orbit splittings at the band edges", "method": {"name": "r²SCAN with spin–orbit coupling", "program": "dft", "known_error": "In our tests on 11 semiconductors with no atom heavier than tellurium, r²SCAN's split-off energies were typically 5% under the measured ones (in Carrier and Wei, arXiv:cond-mat/0403409), while its gaps are usually too narrow, and its spin splittings have had only one test against measurement (Sakano et al., arXiv:1205.3005)."}, "notes": ["The bands, and so the gap, were made self-consistent with spin–orbit coupling, with no atom moved.", "The crystal has an inversion, which with time reversal keeps every level twofold, so no band's spins are split.", "Coordinates of k are in the reciprocal axes of the conventional cell.", "The remaining notes are on the crystal's structure and ground state.", "In a crystal of molecules, the gap in r²SCAN+rVV10 was typically 35 to 45% narrower than by G₀W₀ in our tests."], "caution": "The crystal's structure or ground state is in some doubt; see the notes after the results.", "values": {"r²SCAN_gap_without_the_coupling_eV": 4.39, "r²SCAN_gap_with_the_coupling_eV": 4.39, "valence_top_at": "zone-boundary point k = (0.5, 0, 0)", "conduction_bottom_at": "near k = (0.04, 0.5, 0.25)", "valence_spin_splitting_meV": 0, "valence_spin_splitting_coefficient_α_eV_Å": 0, "conduction_spin_splitting_meV": 0, "conduction_spin_splitting_coefficient_α_eV_Å": 0}, "structure": {"cell": {"a": 7.493, "b": 7.369, "c": 7.949, "alpha": 79.93, "beta": 68.85, "gamma": 61.81}, "sites": [["C", "2i", 0.0615, 0.4313, 0.4239], ["C", "2i", 0.4112, 0.7018, 0.312], ["H", "2i", 0.0968, 0.8949, 0.3617], ["H", "2i", 0.0828, 0.7101, 0.1558], ["H", "2i", 0.2074, 0.823, 0.7008], ["H", "2i", 0.2068, 0.1594, 0.9787], ["H", "2i", 0.2051, 0.8492, 0.0354], ["H", "2i", 0.2581, 1.0146, 0.602], ["H", "2i", 0.2686, 0.4733, 0.7768], ["H", "2i", 0.398, 0.9912, 0.8424], ["H", "2i", 0.4097, 0.4698, 0.9152], ["H", "2i", 0.4417, 0.2866, 0.516], ["O", "2i", 0.2419, 0.0736, 0.8788], ["N", "2i", 0.0137, 0.5767, 0.7026], ["N", "2i", 0.1526, 0.2775, 0.1843], ["N", "2i", 0.2306, 0.899, 0.5809], ["N", "2i", 0.2253, 0.7777, 0.2819], ["N", "2i", 0.2191, 0.7261, 0.1226], ["N", "2i", 0.2671, 0.296, 0.3909], ["N", "2i", 0.3193, 0.2019, 0.2397], ["N", "2i", 0.4179, 0.7617, 0.4577], ["N", "2i", 0.4094, 0.4354, 0.7974]], "relaxed_in": "r²SCAN+rVV10", "starting_structure": "a calculated one from the Materials Cloud three-dimensional crystals database, as copied in the data set Massive Atomic Diversity"}, "ground_state": {"method": "r²SCAN+rVV10", "program": "dft", "energy_above_hull_meV_per_atom": 198, "magnetic_order": "none"}, "notes_on_the_results": {"notes": ["Without the coupling, neither edge is a threefold level that lies clear of the other bands, so no split-off energy is given.", "The remaining notes are on the crystal's structure and ground state.", "The crystal's relaxation moved far from the starting structure."]}, "run_times": {"this_property": ["r²SCAN single point, 2 runs (44 atoms): 4 s (3×3×3 k-mesh) and 11 s (120 k-points) on 16 vCPUs (AMD EPYC).", "r²SCAN single point with band energies, 3 runs (44 atoms, 3×3×3 k-mesh): from 6 s (bands at 52 k-points) to 15 s (bands at 15 k-points) on 16 vCPUs, summing to 33 s.", "r²SCAN+SOC single point with band energies (44 atoms, 3×3×3 k-mesh, with a search for the band edges over many further k-points): 14 s on 16 vCPUs (AMD EPYC).", "Together these used 17 vCPU-minutes."]}}